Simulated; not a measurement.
{"material": "amorphous Si₂₄Ag₂₀S₅₆", "nominal_atomic_percent": {"Ag": 20.0, "S": 56.0, "Si": 24.0}, "how_its_cells_were_made": "The learned potential PET-MAD-S 1.6 cooled 6 melts of about 100 atoms (starting temperature 1700 to 2000 K) at 18 to 22 K/ps, under 1 GPa and with its pressure corrected to DFT's, to 45% of their starting temperature, and then to 300 K in a few ps. VASP, in r²SCAN+rVV10 without spin, then relaxed each glass's atoms and volume at 0 K. The melts were cooled under a load, which was chosen to bring six trial glasses near their measured densities. So fast a quench leaves more disorder than a real glass has, and the composition may really crystallise or unmix.", "cell": "Number 2 of 6. One cell's values scatter about the glass's.", "atoms_in_the_cell": {"Ag": 20, "S": 56, "Si": 24}, "structure": {"method": "A learned potential's quench, last relaxed in r²SCAN+rVV10 by our DFT code.", "cubic_cell_side_angstrom": 13.097, "positions_angstrom": {"Ag": [[9.42, 1.04, 12.43], [9.72, 3.58, 4.74], [4.84, 3.51, 12.35], [11.54, 1.77, 10.28], [3.38, 3.23, 3.73], [8.95, 9.0, 2.66], [2.05, 6.21, 9.99], [8.83, 1.65, 9.2], [0.7, 3.73, 10.51], [6.21, 5.44, 10.93], [1.82, 1.28, 7.28], [13.0, 3.22, 6.45], [4.97, 3.43, 9.58], [5.97, 2.55, 6.03], [9.38, 0.65, 3.49], [6.35, 5.94, 2.58], [10.67, 3.7, 8.2], [4.57, 7.76, 11.95], [3.35, 5.55, 5.66], [7.63, 9.95, 6.32]], "S": [[2.11, 8.31, 5.51], [12.12, 9.62, 4.7], [1.28, 4.37, 4.78], [0.93, 0.35, 1.7], [11.27, 5.31, 6.08], [0.4, 7.03, 8.26], [9.0, 10.79, 4.38], [7.11, 11.24, 8.61], [12.72, 2.19, 12.52], [3.83, 12.41, 9.19], [1.39, 4.15, 1.28], [1.39, 9.91, 2.45], [9.11, 6.89, 11.02], [3.36, 1.24, 12.47], [10.46, 11.66, 7.34], [5.77, 4.96, 5.09], [2.51, 2.52, 9.45], [3.22, 5.62, 12.06], [0.24, 10.22, 7.99], [3.32, 9.06, 8.78], [11.67, 0.06, 4.76], [4.13, 9.69, 0.38], [6.11, 7.76, 10.02], [6.93, 11.44, 1.79], [3.06, 6.78, 2.3], [8.42, 4.18, 2.76], [4.99, 3.69, 1.96], [6.4, 1.67, 8.44], [5.79, 8.1, 6.62], [11.79, 9.33, 10.7], [9.45, 1.96, 6.69], [3.55, 1.56, 5.64], [1.05, 12.63, 11.04], [10.16, 8.35, 7.79], [9.02, 3.51, 11.1], [3.9, 12.87, 2.67], [4.75, 9.25, 3.57], [8.09, 5.55, 7.76], [8.57, 7.17, 4.98], [6.48, 12.71, 11.35], [7.2, 1.93, 0.29], [12.58, 1.28, 7.98], [11.84, 5.06, 9.96], [10.58, 0.13, 1.35], [7.08, 7.94, 1.3], [12.32, 6.48, 2.96], [5.53, 11.87, 5.3], [7.0, 1.27, 3.77], [10.89, 5.05, 0.35], [10.71, 8.63, 0.72], [1.78, 11.85, 5.48], [9.92, 12.7, 10.37], [0.53, 7.36, 12.88], [3.87, 5.6, 8.19], [8.33, 9.97, 11.86], [11.84, 2.93, 2.95]], "Si": [[1.27, 0.78, 12.75], [7.38, 4.06, 12.59], [3.62, 12.75, 4.78], [12.07, 8.61, 8.69], [2.78, 0.69, 10.45], [2.01, 6.06, 0.59], [5.9, 12.56, 3.29], [6.93, 2.85, 2.21], [3.22, 8.89, 2.16], [4.78, 7.49, 8.45], [5.91, 12.92, 9.29], [8.13, 11.63, 10.51], [0.18, 4.54, 2.98], [11.9, 6.83, 0.9], [5.86, 9.54, 1.76], [11.0, 0.55, 6.75], [10.03, 8.66, 11.73], [10.33, 5.18, 11.4], [9.71, 6.51, 6.68], [1.14, 9.99, 4.57], [6.94, 6.34, 6.12], [10.84, 11.23, 5.28], [12.17, 1.42, 1.43], [1.63, 8.67, 7.58]]}}, "density": {"method": "The volume that VASP's r²SCAN+rVV10 gave after the learned potential's quench.", "known_error": "It was about 4% under the measured density in 32 chalcogenide glasses and films.", "g_per_cm3": 3.42}, "thermal_conductivity": {"method": "Calculated by the harmonic theory of Allen and Feldman, in r²SCAN+rVV10 without spin, by our plane-wave PAW DFT code. That relaxed the cell's atoms again at its volume, to 0.003 eV/Å, and found its force constants by perturbation theory, at 420 eV and Γ. They were interpolated to 4×4×4 wavevectors, with the long-ranged forces of the Born charges. A mode's diffusivity sums its couplings to the others by the heat flux, and we gave that sum's delta function a Gaussian's standard deviation of 0.67 meV, which is four spacings of the lower half of the modes. The modes have Bose–Einstein statistics, and the structure is frozen at every temperature. Anharmonicity, the long free paths of sound waves, any electrons' heat and a film's interfaces are left out.", "known_error": "It usually reads low, and it failed its check on changes. For about 35 chalcogenide glasses and films at room temperature, it gave a median of about 0.75 of the measured value, and 0.6 to 1.15 for eight in ten. Most bulk selenides read about 0.7, as did Ge₂Sb₂Te₅, the best-measured film, while one laboratory's films and two Te-rich glasses mostly read high. It followed the changes among bulk Ge–Ga–Se glasses, but among like tellurides it did worse than assuming none. Other temperatures are unchecked, and many such glasses soften or crystallise below 600 K.", "at_300_k_w_per_m_k": 0.258, "along_x_y_and_z_at_300_k_w_per_m_k": [0.312, 0.242, 0.219], "by_temperature_w_per_m_k": {"100 K": 0.186, "150 K": 0.219, "200 K": 0.238, "250 K": 0.25, "300 K": 0.258, "400 K": 0.267, "500 K": 0.272, "600 K": 0.275}}, "dielectric_response": {"method": "Perturbation theory in r²SCAN+rVV10 by our DFT code, on one shifted k-point, with the ions' part from the harmonic modes at Γ. One soft mode can dominate that part in a cell.", "known_error": "These weren't checked against measurements, and defect levels in a quenched cell's gap can inflate them. In 99 chalcogenide cells the electronic constant was a median 6% above that of a method in VASP, and the static one 9%.", "electronic_dielectric_constant": 5.59, "static_dielectric_constant": 9.32, "mean_born_charges_e": {"Ag": 1.0, "S": -1.49, "Si": 2.64}}, "run_times": ["r²SCAN+rVV10 relaxation, perturbation theory with a field and Allen–Feldman sums in our DFT code (100 atoms): 699 s on 16 vCPUs (AMD EPYC)."]}